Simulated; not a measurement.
{"formula": "Y2CoRuGa", "space_group": "Imm2", "property": "Mössbauer parameters", "of": {"nucleus": "99Ru"}, "method": {"name": "r²SCAN", "program": "dft", "known_error": "In our tests its isomer shifts missed 11 measured ones by 0.06 mm/s on average, of a range of 1.9."}, "notes": ["The parameters are for atoms at rest. Velocities are for the γ ray of 89.4 keV. The coupling is eQVzz, for the excited level's tabulated quadrupole moment Q of +231 mb (Stone, IAEA, INDC(NDS)-0833, 2021).", "The hyperfine field rests on the calculated magnetic order, leaves out its orbital and dipolar parts, which can be as large, and isn't given as a value. In our tests on two oxides, with parallel spins, it was 0.9 and 2.9 times the measured one.", "The isomer shift is against Ru metal, from the density at the nucleus by a straight line that is fitted to the measured shifts of 11 sites. Four of those are complex ions, which we calculated in salts of our own choice. We haven't compared this nucleus's calculated couplings with measured ones.", "The gradients are those of the magnetic state, whose order, uneven filling of the orbitals or slight distortion can give a site a gradient or an asymmetry that the structure's symmetry forbids.", "The remaining notes are on the crystal's structure and ground state.", "r²SCAN puts the magnetic metals Cr, Fe and Co too low in energy beside many of their compounds, so one that has been made can seem unstable, most of all where that element is among its competing phases.", "r²SCAN can give a metal moments that are too large, or that the real one lacks, and can choose the wrong order."], "structure": {"cell": {"a": 4.235, "b": 8.664, "c": 5.304}, "sites": [["Y", "4d", 0, 0.3027, 0], ["Co", "2a", 0, 0, 0.2533], ["Ru", "2a", 0, 0, 0.7138], ["Ga", "2b", 0, 0.5, 0.5002]], "relaxed_in": "r²SCAN", "starting_structure": "a calculated one from the Open Quantum Materials Database"}, "values": {"sites": {"Ru": {"isomer_shift_mm_per_s": 0.04, "quadrupole_coupling_mm_per_s": 0.64, "Vzz_1e21_V_per_m2": 8.28, "asymmetry": 0.67, "Vzz_axis": "along b", "contact_hyperfine_field_T": null}}}, "ground_state": {"method": "r²SCAN", "program": "dft", "energy_above_hull_meV_per_atom": 50, "magnetic_order": "ferromagnetic"}, "notes_on_the_results": {"notes": ["At Ru the calculation gives a contact hyperfine field of −15.6 T, counted as positive along the crystal's net spin moment.", "By Löwdin's projections, Ru's d orbitals hold 7.55 electrons, and dxy + dx²−y² − (dxz + dyz)/2 − dz² is −0.15, with z along the axis of Vzz. These counts move charge from anions to cations, so they compare only between sites with like neighbours, and to about 0.03 electron. A positive imbalance makes Vzz more positive, but uneven p orbitals, which aren't counted, often outweigh it."]}, "run_times": {"this_property": ["r²SCAN single point with electric field gradients, 2 runs (5 atoms, spin-polarised): 86 s (1,920 k-points) and 2.1 min (4,000 k-points) on 16 vCPUs (AMD EPYC).", "r²SCAN single point (5 atoms, 960 k-points, spin-polarised): 2.2 min on 4 vCPUs (AMD EPYC).", "Together these used 65 vCPU-minutes."]}}